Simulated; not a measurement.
{"formula": "MnPdRuO6", "space_group": "C2/c", "property": "electric field gradients and quadrupole couplings", "method": {"name": "r²SCAN+U (U = 1.7 eV on Mn)", "program": "dft", "known_error": "In our tests on 74 crystals, none a known magnet or with a U, 83 quadrupole couplings lay typically 10% from the measured ones, but small ones can be far off, and in four salts with nearly degenerate d orbitals Fe's Mössbauer splittings were mostly 1.6 to 3 times too large."}, "notes": ["The gradients are for atoms at rest. Vzz is the tensor's principal value of largest size. A coupling is the size of eQVzz/h, for the isotope's tabulated quadrupole moment Q (Stone, IAEA, INDC(NDS)-0833, 2021). A site's number counts its element's sites in the structure's order.", "The gradients are those of the magnetic state, whose order, uneven filling of the orbitals or slight distortion can give a site a gradient or an asymmetry that the structure's symmetry forbids. Where it makes a site's atoms differ, the largest is given. An NQR line leaves out the hyperfine field of that order, which would split it.", "The remaining notes are on the crystal's structure and ground state.", "r²SCAN+U can choose the wrong magnetic order, or give one to a crystal that really has none.", "With a U, an order of the d orbitals can distort a crystal far more than it really does."], "caution": "Some of these results are doubtful; see the notes after them.", "values": {"sites": {"Mn": {"Vzz_1e21_V_per_m2": -2.44, "asymmetry": 0.67, "Vzz_axis": "at 84° to its shortest bond (to O)", "isotope": "55Mn", "quadrupole_coupling_size_MHz": 19.4, "highest_NQR_line_MHz": 5.43}, "Pd": {"Vzz_1e21_V_per_m2": null}, "Ru": {"Vzz_1e21_V_per_m2": 2.56, "asymmetry": 0.75, "isotope": "101Ru", "quadrupole_coupling_size_MHz": 28.5, "highest_NQR_line_MHz": 7.85}, "O1": {"Vzz_1e21_V_per_m2": -10.2, "asymmetry": 0.83, "isotope": "17O", "quadrupole_coupling_size_MHz": 6.31, "highest_NQR_line_MHz": 1.72}, "O2": {"Vzz_1e21_V_per_m2": -11.2, "asymmetry": 0.62, "isotope": "17O", "quadrupole_coupling_size_MHz": 6.96, "highest_NQR_line_MHz": 1.96}, "O3": {"Vzz_1e21_V_per_m2": -11.2, "asymmetry": 0.46, "isotope": "17O", "quadrupole_coupling_size_MHz": 6.94, "highest_NQR_line_MHz": 2.01}}}, "structure": {"cell": {"a": 5.107, "b": 8.531, "c": 8.714, "beta": 93.69}, "sites": [["Mn", "4a", 0, 0, 0], ["Pd", "4e", 0, 0.331, 0.25], ["Ru", "4e", 0, 0.6646, 0.25], ["O", "8f", 0.1416, 0.4971, 0.6292], ["O", "8f", 0.1565, 0.1705, 0.6262], ["O", "8f", 0.1676, 0.1659, 0.124]], "relaxed_in": "r²SCAN+U (U = 1.7 eV on Mn)", "starting_structure": "a calculated one from the Alexandria database"}, "ground_state": {"method": "r²SCAN+U", "program": "dft", "energy_above_hull_meV_per_atom": 98, "magnetic_order": "ferrimagnetic", "kind_of_order_is_decided_in_this_method": false}, "notes_on_the_results": {"notes": ["In 10²¹ V/m², Vzz comes out as −1.95 (asymmetry 0.10) at Pd. That isn't given as a value, since it's what is left of large parts that cancel, on which our codes have disagreed.", "By Löwdin's projections, Mn's d orbitals hold 4.97 electrons, and dxy + dx²−y² − (dxz + dyz)/2 − dz² is −0.34, with z along the axis of Vzz. These counts move charge from anions to cations, so they compare only between sites with like neighbours, and to about 0.03 electron. A positive imbalance makes Vzz more positive, but uneven p orbitals, which aren't counted, often outweigh it.", "Where the asymmetry is near 1, Vzz's sign and axis say little.", "The remaining notes are on the crystal's structure and ground state.", "The crystal's relaxation began in space group P-31c with 18 atoms in the primitive cell, and didn't keep that symmetry.", "The magnetic order is undecided, since the states that were compared may fill their orbitals differently.", "The electrons with a U may settle in several states, and this is the lowest that a search found in this cell.", "The crystal has moments on Ru, which has no U, and in our tests on such compounds the gap in r²SCAN+U was typically a third of HSE06's.", "The ground state leaves out spin–orbit coupling, which is strong on Ru, and can change or remove the moments, and with them the order and any gap."]}, "run_times": {"this_property": ["r²SCAN+U single point with electric field gradients (36 atoms, 160 k-points, spin-polarised): 5.5 min on 16 vCPUs (Intel Xeon).", "r²SCAN+U single point (36 atoms, 160 k-points, spin-polarised): 4.0 min on 16 vCPUs (Intel Xeon).", "Together these used 2.6 vCPU-hours."]}}